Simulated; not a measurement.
{"formula": "Tl2AlF5", "space_group": "Cmcm", "property": "infrared spectrum", "method": {"name": "r²SCAN, from the harmonic vibrations at Γ and the Born charges", "program": "dft", "known_error": "In our tests of r²SCAN on 200 measured infrared and Raman lines of 41 crystals, half of the frequencies were within 1.6% and nine in ten within 7%, soft ones worst, but no intensity was compared with a measurement."}, "notes": ["By symmetry, the optical modes are 6Ag + 6B1g + 4B2g + 5B3g, seen in Raman spectra alone; 7B1u + 8B2u + 5B3u, seen in infrared spectra alone; and 4Au, seen in neither.", "Only a few kinds of bond are examined in naming a mode's motion, so it may also stretch others.", "The lines are at their harmonic, transverse frequencies. Stability away from Γ wasn't calculated. Intensities are areas, averaged over directions and for a mole of the formula as it's written. A relative one has the largest as 100, and is null where symmetry forbids the line. Brackets give the direction of the field that is absorbed. Only the main shares of the kinetic energy are given.", "The values leave out spin–orbit coupling.", "The remaining notes are on the crystal's structure and ground state.", "Without spin–orbit coupling, the gap in r²SCAN of a halide of Tl or Pb is typically about 10% too narrow.", "With spin–orbit coupling a gap in r²SCAN is usually too narrow, so it needn't be nearer the real one than the gap without."], "caution": "Some of these results are doubtful; see the notes after them.", "values": {"infrared_active_lines": 20, "strongest_line_cm-1": 314, "its_intensity_km_per_mol": 507, "total_intensity_km_per_mol": 2261, "highest_polar_longitudinal_frequency_cm-1": 652, "lines": [{"frequency_cm-1": 1, "symmetry": "B1g", "relative_intensity": null, "raman_active": true, "kinetic_energy": "Tl 66%, F 34%"}, {"frequency_cm-1": 6, "symmetry": "Ag", "relative_intensity": null, "raman_active": true, "kinetic_energy": "Tl 70%, F 30%"}, {"frequency_cm-1": 21, "symmetry": "Au", "relative_intensity": null, "raman_active": false, "kinetic_energy": "Tl 100%"}, {"frequency_cm-1": 34, "symmetry": "B1g", "relative_intensity": null, "raman_active": true, "kinetic_energy": "Tl 61%, F 39%"}, {"frequency_cm-1": 35, "symmetry": "Ag", "relative_intensity": null, "raman_active": true, "kinetic_energy": "Tl 60%, F 40%"}, {"frequency_cm-1": 45, "symmetry": "B3u (∥ a)", "relative_intensity": 0, "raman_active": false, "kinetic_energy": "Tl 89%"}, {"frequency_cm-1": 45, "symmetry": "B2u (∥ b)", "relative_intensity": 0, "raman_active": false, "kinetic_energy": "Tl 89%"}, {"frequency_cm-1": 46, "symmetry": "B1u (∥ c)", "relative_intensity": 36, "raman_active": false, "kinetic_energy": "F 63%, Tl 23%"}, {"frequency_cm-1": 51, "symmetry": "B1g", "relative_intensity": null, "raman_active": true, "kinetic_energy": "Tl 73%, F 27%"}, {"frequency_cm-1": 52, "symmetry": "Ag", "relative_intensity": null, "raman_active": true, "kinetic_energy": "Tl 70%, F 30%"}, {"frequency_cm-1": 58, "symmetry": "B2g", "relative_intensity": null, "raman_active": true, "kinetic_energy": "Tl 100%"}, {"frequency_cm-1": 78, "symmetry": "B3g", "relative_intensity": null, "raman_active": true, "kinetic_energy": "Tl 100%"}, {"frequency_cm-1": 78, "symmetry": "B2u (∥ b)", "relative_intensity": 29, "raman_active": false, "kinetic_energy": "F 56%, Tl 34%"}, {"frequency_cm-1": 79, "symmetry": "B3u (∥ a)", "relative_intensity": 29, "raman_active": false, "kinetic_energy": "F 56%, Tl 34%"}, {"frequency_cm-1": 97, "symmetry": "B2g", "relative_intensity": null, "raman_active": true, "kinetic_energy": "F 100%"}, {"frequency_cm-1": 108, "symmetry": "B1g", "relative_intensity": null, "raman_active": true, "kinetic_energy": "F 100%"}, {"frequency_cm-1": 142, "symmetry": "B1u (∥ c)", "relative_intensity": 0, "raman_active": false, "kinetic_energy": "F 82%, Al 18%"}, {"frequency_cm-1": 142, "symmetry": "Au", "relative_intensity": null, "raman_active": false, "kinetic_energy": "F 82%, Al 18%"}, {"frequency_cm-1": 185, "symmetry": "B1u (∥ c)", "relative_intensity": 0, "raman_active": false, "kinetic_energy": "F 100%"}, {"frequency_cm-1": 200, "symmetry": "B2u (∥ b)", "relative_intensity": 0, "raman_active": false, "kinetic_energy": "F 100%"}, {"frequency_cm-1": 217, "symmetry": "B3g", "relative_intensity": null, "raman_active": true, "kinetic_energy": "F 100%"}, {"frequency_cm-1": 217, "symmetry": "B2g", "relative_intensity": null, "raman_active": true, "kinetic_energy": "F 100%"}, {"frequency_cm-1": 226, "symmetry": "B2u (∥ b)", "relative_intensity": 6, "raman_active": false, "kinetic_energy": "F 99%"}, {"frequency_cm-1": 226, "symmetry": "B3u (∥ a)", "relative_intensity": 6, "raman_active": false, "kinetic_energy": "F 99%"}, {"frequency_cm-1": 246, "symmetry": "B2u (∥ b)", "relative_intensity": 0, "raman_active": false, "kinetic_energy": "F 85%"}, {"frequency_cm-1": 301, "symmetry": "B2g", "relative_intensity": null, "raman_active": true, "kinetic_energy": "F 100%"}, {"frequency_cm-1": 312, "symmetry": "B1g", "relative_intensity": null, "raman_active": true, "kinetic_energy": "F 100%"}, {"frequency_cm-1": 312, "symmetry": "Ag", "relative_intensity": null, "raman_active": true, "kinetic_energy": "F 100%"}, {"frequency_cm-1": 314, "symmetry": "B1u (∥ c)", "relative_intensity": 100, "raman_active": false, "kinetic_energy": "Al 68%, F 32%"}, {"frequency_cm-1": 340, "symmetry": "B1u (∥ c)", "relative_intensity": 0, "raman_active": false, "kinetic_energy": "F 79%, Al 21%"}, {"frequency_cm-1": 340, "symmetry": "Au", "relative_intensity": null, "raman_active": false, "kinetic_energy": "F 79%, Al 21%"}, {"frequency_cm-1": 355, "symmetry": "B1g", "relative_intensity": null, "raman_active": true, "kinetic_energy": "F 100%"}, {"frequency_cm-1": 363, "symmetry": "B3u (∥ a)", "relative_intensity": 29, "raman_active": false, "kinetic_energy": "F 80%, Al 19%"}, {"frequency_cm-1": 363, "symmetry": "B2u (∥ b)", "relative_intensity": 29, "raman_active": false, "kinetic_energy": "F 80%, Al 19%"}, {"frequency_cm-1": 383, "symmetry": "B3g", "relative_intensity": null, "raman_active": true, "kinetic_energy": "F 100%", "motion": "stretches Al–F"}, {"frequency_cm-1": 387, "symmetry": "Ag", "relative_intensity": null, "raman_active": true, "kinetic_energy": "F 100%", "motion": "stretches Al–F"}, {"frequency_cm-1": 403, "symmetry": "B3g", "relative_intensity": null, "raman_active": true, "kinetic_energy": "F 100%", "motion": "stretches Al–F"}, {"frequency_cm-1": 510, "symmetry": "Ag", "relative_intensity": null, "raman_active": true, "kinetic_energy": "F 100%", "motion": "stretches Al–F"}, {"frequency_cm-1": 529, "symmetry": "B2u (∥ b)", "relative_intensity": 0, "raman_active": false, "kinetic_energy": "Al 85%", "motion": "stretches Al–F"}, {"frequency_cm-1": 533, "symmetry": "B1u (∥ c)", "relative_intensity": 32, "raman_active": false, "kinetic_energy": "F 87%", "motion": "stretches Al–F"}, {"frequency_cm-1": 578, "symmetry": "B3g", "relative_intensity": null, "raman_active": true, "kinetic_energy": "F 100%", "motion": "stretches Al–F"}, {"frequency_cm-1": 606, "symmetry": "B3u (∥ a)", "relative_intensity": 74, "raman_active": false, "kinetic_energy": "Al 61%, F 39%", "motion": "stretches Al–F"}, {"frequency_cm-1": 606, "symmetry": "B2u (∥ b)", "relative_intensity": 74, "raman_active": false, "kinetic_energy": "Al 61%, F 39%", "motion": "stretches Al–F"}, {"frequency_cm-1": 610, "symmetry": "B1u (∥ c)", "relative_intensity": 0, "raman_active": false, "kinetic_energy": "Al 61%, F 39%", "motion": "stretches Al–F"}, {"frequency_cm-1": 610, "symmetry": "Au", "relative_intensity": null, "raman_active": false, "kinetic_energy": "Al 61%, F 39%", "motion": "stretches Al–F"}]}, "structure": {"cell": {"a": 8.831, "b": 8.832, "c": 7.456}, "sites": [["Tl", "8g", 0.2494, 0.2521, 0.25], ["Al", "4a", 0, 0, 0], ["F", "4c", 0, 0.0043, 0.25], ["F", "8e", 0.203, 0, 0], ["F", "8f", 0, 0.203, 0.5049]], "relaxed_in": "r²SCAN", "starting_structure": "a calculated one from the Materials Project"}, "ground_state": {"method": "r²SCAN", "program": "dft", "energy_above_hull_meV_per_atom": 12, "magnetic_order": "none"}, "notes_on_the_results": {"notes": ["The Born charges, as means over directions and each element's atoms, are 1.74 for Tl, 2.86 for Al and −1.27 for F. A line's dipole needn't follow from the mean Born charges, since their principal values run from 1.07 to 2.21 for Tl and from −1.67 to −0.98 for F.", "The lowest vibration at Γ, at 1 cm⁻¹, is too near zero to tell whether the crystal would distort.", "The remaining notes are on the crystal's structure and ground state.", "The crystal's structure is within 0.1 Å of space group P4/mmm."]}, "run_times": {"this_property": ["r²SCAN DFPT Γ-point phonons, permittivity and Born charges with their ground state (16 atoms, 32 k-points, further k-points of its own for the field's response): 43 s on 16 vCPUs (Intel Xeon)."]}}